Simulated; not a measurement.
{"formula": "VPt3", "space_group": "Pm-3m", "property": "core-level shift in X-ray photoemission", "of": {"line": "V 2p", "reference": "vanadium, in space group 229"}, "method": {"name": "r²SCAN without spin–orbit coupling, with a core electron lifted to the Fermi level on one atom in a supercell of 32 atoms, and the valence electrons relaxed (ΔSCF). Our own script subtracts the reference crystal's result", "program": "VASP 6.6.1", "known_error": "Our only tests on magnets were ten lines of Fe, Co, Ni, NiO, Co₃Sn₂S₂, CuBi₂O₄ and VN (to which r²SCAN gives moments), of which divalent Cu's lay 1.5 eV below the measured one, and the others from 0.7 below to 0.4 above, while in ionic oxides without moments most lines were about 1 eV too high."}, "notes": ["A positive shift is a higher binding energy than the reference's. The initial-state part is from the level's depth in the ground state, and the screening part is positive where the hole is screened less well than in the reference. Satellites, vibrations and surfaces are left out.", "The level's depth is from the crystal's own cell, and the screening part from two runs of the supercell with the same settings, with the hole and without. There the hole's atom is a species of its own, and the others may have softer PAW files.", "The reference was calculated at its measured structure.", "The remaining notes are on the crystal's structure and ground state.", "r²SCAN can give a metal moments that are too large, or that the real one lacks, and can choose the wrong order."], "structure": {"cell": {"a": 3.899}, "sites": [["V", "1a", 0, 0, 0], ["Pt", "3c", 0, 0.5, 0.5]], "relaxed_in": "r²SCAN", "starting_structure": "a measured one from the Crystallography Open Database"}, "values": {"binding_energy_from_the_fermi_level_eV": 511.95, "binding_energy_shift_eV": -0.15, "initial_state_part_eV": 0.73, "screening_part_eV": -0.88, "counted_from": "the Fermi level", "reference_counted_from": "the Fermi level"}, "ground_state": {"method": "r²SCAN", "program": "our DFT code", "energy_above_hull_meV_per_atom": 0, "magnetic_order": "ferromagnetic"}, "notes_on_the_results": {"notes": ["The spins were started in the crystal's ferromagnetic order. The reference, vanadium, is calculated with no moments allowed, so any shift includes what the moments themselves do. The calculated moment on V, if it is real, would split the line into a multiplet. That is left out, since the level is averaged over both spins, so a spectrum's tallest peak may lie elsewhere. The hole changes its atom's valence moment from 1.7 to 3.5 μB. A real line then has satellites, and this is the energy of its best screened part."]}, "run_times": {"this_property": ["VASP, r²SCAN ground state with its core levels, 2 runs: 14 s (1 atom, 25×25×25 k-mesh) and 1.8 min (4 atoms, 3,456 k-points, spin-polarised) on 16 vCPUs (AMD EPYC).", "VASP, r²SCAN ΔSCF core-level binding energy from a ground state and a core-hole run, 2 runs: 2.9 min (27 atoms, 4×4×4 k-mesh) and 12 min (32 atoms, 54 k-points, spin-polarised) on 16 vCPUs (AMD EPYC).", "Together these used 4.5 vCPU-hours.", "Its runs, timed or not, include those on its reference."]}}